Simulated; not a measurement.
{"formula": "Zr2IrCu", "space_group": "Pmc2_1", "property": "Bader charges", "method": {"name": "r²SCAN, with Bader's analysis of the density", "program": "our DFT code", "known_error": "In our tests on over 100 crystals, our DFT code's and VASP's mean charges of an element differed by 0.01 e in the median, and by about 0.3 e at most, in perchlorates, where our DFT code's match a calculation with all the electrons."}, "notes": ["A Bader charge is not an oxidation state: in a salt it's usually smaller, and in an alloy it also counts how the atoms share the space.", "Our own script averages the atoms' charges, and gives any maximum of the density on a bond between two like atoms of a non-metal or metalloid to those atoms.", "Electrons between the atoms, as in an electride, count as an atom's unless the density has a maximum there.", "The values leave out spin–orbit coupling."], "caution": "The crystal's structure or ground state is in some doubt; see the notes after the results.", "structure": {"cell": {"a": 4.282, "b": 5.38, "c": 6.299}, "sites": [["Zr", "2a", 0, 0.1246, 0], ["Zr", "2b", 0.5, 0.4018, 0.3525], ["Ir", "2a", 0, 0.3856, 0.6321], ["Cu", "2b", 0.5, 0.091, 0.7147]], "relaxed_in": "r²SCAN", "starting_structure": "a calculated one, made by putting other elements into a structure from the Materials Project or the Crystallography Open Database and relaxing it with the learned potential PET-OMat"}, "values": {"mean_charges_e": {"Zr": 1.58, "Ir": -2.11, "Cu": -1.05}, "mean_basin_volumes_Å3": {"Zr": 14.4, "Ir": 25.4, "Cu": 18.3}}, "ground_state": {"method": "r²SCAN", "program": "our DFT code", "energy_above_hull_meV_per_atom": 39, "magnetic_order": "none"}, "notes_on_the_results": {"notes": ["The remaining notes are on the crystal's structure and ground state.", "The crystal lies 39 meV per atom above another structure of this formula, one from Alexandria in space group P2_1/m."]}, "run_times": {"this_property": ["Our DFT code, r²SCAN single point with Bader charges (8 atoms, 588 k-points): 49 s on 4 vCPUs (AMD EPYC)."]}}